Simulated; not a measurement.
{"formula": "CdGeAsP", "space_group": "Cc", "property": "point defect", "of": {"defect": "Tm on Cd's site"}, "method": {"name": "r²SCAN supercell at one k-point, searched from several starting structures in PBEsol, corrected for its size, and set against HSE06's band edges, with the 4f electrons of Tm held in the core, as many as Tm³⁺ has", "program": "VASP 6.6.1, with our DFT code for the band edges and the permittivity, and pydefect 0.10.1 for the correction", "known_error": "This sort of defect wasn't checked systematically, but donors' levels deeper than 0.1 eV were 0.4 eV from measured ones on average, and anion vacancies' 0.6 eV; any level at which the 4f shell of Tm gains or loses an electron is missing, and so is any charge that needs one; formation energies were 0.5 eV off for Schottky and Frenkel pairs, nearly all in halides, and a like calculation of neutral oxygen vacancies was 0.8 eV off."}, "notes": ["Charges from +1 to −1 were calculated, in a supercell of 48 atoms whose images lie 10.8 Å apart. There, at one mean-value k-point, away from Γ, VASP relaxed nine defect structures with PBEsol, and then, with r²SCAN, the best at each charge that the defect held. A relaxation stops, often at its first step in the second functional, once it is predicted to gain under 4 meV more in the first or 8 meV in the second, and that gain is counted. One that runs out of steps may have up to 50 meV left. The size correction (after Kumagai and Oba) uses a static permittivity of 14.8 to 14.9 by axis.", "Only the nearest neighbours are listed, so longer bonds may be left out."], "caution": "Some of these results are doubtful; see the notes after them.", "values": {"host_band_gap_eV": 1.03, "stable_charges": [1, 0], "further_charges_may_be_stable": true, "transition_levels": [{"charges": "+1/0", "above_valence_band_eV": 1.02, "below_conduction_band_eV": 0.01, "kind": "shallow donor"}], "formation_energy_with_fermi_level_at_valence_band_top_eV": {"+1": 1.3, "0": 2.32}, "formation_energy_with_fermi_level_in_mid_gap_eV": 1.81, "growth_for_these_energies": {"favours_the_defect": "most", "chemical_potentials_from_elements_at_0_K_eV": {"Tm": -3.58, "Cd": -0.36}, "in_equilibrium_with": ["solid GeAs from the Materials Project", "solid TmP from the Materials Project"]}}, "structure": {"cell": {"a": 8.302, "b": 8.304, "c": 6.871, "beta": 126.49}, "sites": [["Cd", "4a", 0, 0.1343, 0], ["Ge", "4a", 0.0128, 0.3795, 0.5005], ["As", "4a", 0.1481, 0.1378, 0.7493], ["P", "4a", 0.1182, 0.3931, 0.2513]], "relaxed_in": "r²SCAN", "starting_structure": "a calculated one from the Open Quantum Materials Database"}, "ground_state": {"method": "r²SCAN", "program": "our DFT code", "energy_above_hull_meV_per_atom": 3, "magnetic_order": "none"}, "notes_on_the_results": {"notes": ["Aligned by the mean electrostatic potential, HSE06's valence-band top lies 0.21 eV below r²SCAN's, and its conduction-band bottom 0.17 eV above r²SCAN's, whose gap is 0.65 eV with the supercell's settings. Unless it is said below, a deep level stays put while those edges move, so its depth changes by that edge's shift.", "The level (+1/0) is shallow: no deeper state of its electron was found by a search that began in PBEsol, and a hydrogen-like model with a calculated band mass of 0.083 free-electron masses binds it by under 0.01 eV.", "At a charge of +1, it has 2 P at 2.66 Å and 2 As at 2.72 Å, where Cd had 2 P at 2.56 Å and 2 As at 2.65 Å.", "These energies put the crystal 3 meV per atom above its competing phases of other formulas, which is within the functional's error, so it is taken as level with them, which narrows the chemical potentials' range or fixes them.", "The 4f electrons of Tm are held in the core, so any band edge, level or trapping that they would bring is left out. At a charge of −1 the extra electrons spread widely from each of the search's usual starting structures that settled in PBEsol, whose conduction band lies too low. So four distorted starting structures were relaxed again at a k-point where that band lies 0.54 eV higher. None gave a settled structure with those electrons localised in the gap. A DX centre isn't ruled out.", "With the Fermi level at the valence-band top, the formation energy is 4.37 eV at a charge of −1. By these runs that charge is never stable, and in a larger cell the defect may not keep it.", "The remaining notes are on the crystal's structure and ground state.", "At its size, the gap in r²SCAN is typically 20 to 40% too narrow, by our tests, and can be under half the real one."]}, "run_times": {"this_property": ["Our DFT code, r²SCAN single point (8 atoms, 60 k-points): 8 s on 4 vCPUs (AMD EPYC).", "Our DFT code, HSE06 single point with band energies (8 atoms, 75 k-points, bands at 3 k-points): 78 s on 16 vCPUs (AMD EPYC).", "Our DFT code, r²SCAN single point with band energies (8 atoms, 5×5×5 k-mesh, bands at 4 k-points): 14 s on 4 vCPUs (AMD EPYC).", "Our DFT code, r²SCAN DFPT Γ-point phonons, permittivity and Born charges with their ground state (8 atoms, 200 k-points, further k-points of its own for the field's response): 4.7 min on 16 vCPUs (AMD EPYC).", "pydefect, finite-size charge corrections, 9 runs: 2 to 3 s each on 4 vCPUs (AMD EPYC), summing to 23 s.", "Its runs, timed or not, include those on the perfect crystal, and any on an element, but not those behind its hull of competing phases."]}}